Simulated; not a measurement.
{"formula": "NdPt4In", "space_group": "F-43m", "property": "relaxed structure and formation energy", "method": {"name": "r²SCAN", "program": "our DFT code", "known_error": "On compounds of trivalent lanthanides with 4f in the core in our tests, it missed measured volumes by 1.5% and five formation enthalpies by 0.1 eV per atom on average. Its competing phases and elements may have used one too. Put on one zero, their energies agreed within 0.13 meV per atom in nine of ten, but about one magnetic run in fifty ended in another state."}, "notes": ["A learned potential took the relaxation's first steps, and DFT finished it. No distortion of lower symmetry was looked for, except any that an order of spins or orbitals brings, so the crystal may be unstable against one.", "The values with spin–orbit coupling rest on a further run, with no atom moved. All the others leave it out. In our tests on six compounds, our DFT code and VASP differed by 0.01 eV per atom on average in the coupling's effect on the formation energy. The coupling's change in the states at the Fermi level is from a coarse mesh of k-points, which in our tests left it up to 0.06 per eV per atom off.", "The hull is built from a list of measured and predicted phases of these elements, in the same method. Most of those were relaxed by a learned potential and then loosely by DFT, which in a few left the potential's cell as it was.", "The states at the Fermi level are averaged over about 0.1 eV.", "The formation energy is relative to double hcp Nd, fcc Pt and tetragonal In.", "Our list of phases has no other structure of this formula, so none was compared.", "Nd is calculated as trivalent, with its 4f electrons held in the core, so their moment and levels are left out. Its PAW file is pslibrary's, regenerated with an added f projector that was set by agreement with VASP.", "Holding 4f in the core leaves false steps in formation energy from one lanthanide to the next. The energy above the hull mostly cancels these steps. A frozen 4f shell overstates the lanthanides' contraction. In our r²SCAN tests against measured cells, insulators' volumes were typically 2% too large with Pr or Nd and 1 to 2% too small with Dy to Tm, against 0.5% too large with Y, La or Lu.", "Its values with spin–orbit coupling are our DFT code's without it, plus the changes that VASP finds in r²SCAN, since our DFT code can't add it with our PAW files that hold 4f electrons in the core."], "structure": {"cell": {"a": 7.654}, "sites": [["Nd", "4a", 0, 0, 0], ["Pt", "16e", 0.6244, 0.6244, 0.6244], ["In", "4c", 0.25, 0.25, 0.25]], "relaxed_in": "r²SCAN", "before_relaxation": {"source": "a calculated one from the Materials Project", "space_group": "F-43m", "cell": {"a": 7.661}, "sites": [["Nd", "4a", 0, 0, 0], ["Pt", "16e", 0.6244, 0.6244, 0.6244], ["In", "4c", 0.25, 0.25, 0.25]]}}, "values": {"formation_energy_eV_per_atom": -0.875, "energy_above_hull_meV_per_atom": 0, "band_gap_eV": 0.0, "states_at_fermi_level_per_eV_per_atom": 0.54, "unenhanced_sommerfeld_coefficient_mJ_per_K2_per_mol_of_atoms": 1.27, "density_g_per_cm3": 15.39, "volume_Å3_per_atom": 18.69, "magnetic_order_without_4f_moments": "none", "formation_energy_with_spin_orbit_eV_per_atom": -0.844, "band_gap_with_spin_orbit_eV": 0.0, "states_at_fermi_level_with_spin_orbit_per_eV_per_atom": 0.49, "dimensions_of_bonding": 3, "is_polar": false, "nearest_neighbours_Å": {"Pt–Pt": 2.69, "Nd–Pt": 3.17, "Pt–In": 3.17}, "neighbours": {"Nd": "12 Pt at 3.17 Å and 4 In at 3.31 Å", "Pt": "6 Pt (3 at 2.69 and 3 at 2.72 Å), 3 In at 3.17 Å and 3 Nd at 3.17 Å [icosahedron]", "In": "12 Pt at 3.17 Å and 4 Nd at 3.31 Å"}, "lowest_mixture_of_other_formulas": [{"formula": "NdPt3", "space_group": "R-3m", "share_of_atoms": 0.667, "formation_energy_eV_per_atom": -0.985, "structure_is_by_analogy": true}, {"formula": "PtIn", "space_group": "P6_3/mmc", "share_of_atoms": 0.333, "formation_energy_eV_per_atom": -0.626, "structure_is_from": "OQMD"}], "energy_above_that_mixture_meV_per_atom": -10}, "notes_on_the_results": {"notes": ["The relaxed crystal is itself among the listed phases, one from the Materials Project, and the Materials Project or the COD lists a sample in its space group.", "No lower state came from starting with parallel spins."]}, "run_times": {"relaxation_and_ground_state": ["The learned potential PET-OMat, first guess at the structure, which DFT may not use (6 atoms): 8 s on 4 vCPUs (AMD EPYC).", "Our DFT code, r²SCAN single point, 5 runs (6 atoms): from 7 s (7×7×7 k-mesh, light settings) to 10 s (7×7×7 k-mesh, spin-polarised, light settings) on 4 vCPUs (AMD EPYC), summing to 45 s.", "Our DFT code, r²SCAN relaxation (6 atoms, 7×7×7 k-mesh, 4 steps): 9 s on 4 vCPUs (AMD EPYC).", "Our DFT code, r²SCAN single point with band energies (6 atoms, 432 k-points, bands at 72 k-points): 12 s on 4 vCPUs (AMD EPYC)."]}}